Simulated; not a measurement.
{"title": "Electromigration: the electrons' wind on dissolved Sn as it jumps into a vacancy of Au", "method": "Plane-wave PAW DFT, at 570 eV with a Fermi–Dirac smearing of 0.1 eV and no spin–orbit coupling, in a cell of 64 sites at the cold lattice. r²SCAN relaxed this named jump's ends, from shaken starts, and its path, by a nudged elastic band of five images, and searched its start and top for lower electronic states. Other routes through the crystal weren't searched here. On a spline through that band, and with no further relaxation, 9 images (half of them by symmetry) gave self-consistent Hamiltonians on 4×4×4 k-points, which the program projected on s, p and d orbitals on 2×2×2. The highest energy is that of a parabola through the top three. The wind is from our own script, and not from that program. It sets each Hamiltonian into the infinite crystal, solves for the scattered waves at the Fermi level (broadened by 0.06 eV) to all orders, fills them as a current would with one relaxation time for all, and sums their work on the atom and its yielding neighbours. Between images it interpolates the Hamiltonians by a cubic, and takes more points of that wherever the force peaks. PBEsol, RPBE and LAK take the same path, scaled to each one's own volume of the crystal, and start from the same spin state. This is a jump in the bulk, whereas atoms in a thin line mostly move along its boundaries and faces. LAK's energies aren't given.", "our tests": "From cells of 64 sites to ones of 108 or 125, r²SCAN's K changed by 1 to 11% for the own atoms of Al, Cu and Mo, by 9 µΩ·cm (over half of a value near zero) for Rh's, and by 40% for Ni in NiAl. From about 100 sites to twice as many, it changed by 7% for that jump and by 4% for one of Al in CuAl2. Twice as many images changed it by 2% or less for Mn in Cu and Nb in Al3Nb, by 3 and 12 µΩ·cm (17% and nearly all, of values near zero) for Ir in IrAl and Rh in RhSi, and by 6 to 48% for Co in Cu, Rh, Ir, W and Co2Si, whose electronic state seems to switch on the way. A band of 11 images changed it by at most 5% in five crooked jumps, and twice the broadening raised Mo's by 11%. On unrelaxed jumps in PBEsol, a rough second route through the program's own linear response gave the force at the top within about 15% in Cu and Al and 35% in Mo. The single relaxation time is untested, and matters most where electrons and holes nearly cancel.", "lab check": "This method missed its lab check. Against 14 firmly measured effective charges times resistivities, nearly all in noble or simple metals, the main method had the wrong sign in 1 (sodium, whose cold cell distorted), and erred by a factor of 1.7 on average, with a wrong sign counted as tenfold. Against 14 less certain ones it had the wrong sign in 4, and the factor was 3.3. In transition metals its sign was wrong in 3 of 4. Most measurements include the direct force, and laboratories differ severalfold. We found none for Ru, Mo, Rh, Ir, W or a compound.", "host": {"formula": "Au", "structure": "fcc", "space group": "Fm-3m (225)", "a, b and c in r²SCAN, Å": [4.124, 4.124, 4.124]}, "jump": {"sites": "from the Au site to another", "length, Å": 2.92, "in units of a, b and c": [0.0, 0.5, 0.5]}, "result": {"about": "K is the current's work over the whole jump, divided by the jump's length, the charge e and the current density. It's negative where the atom is pushed along the electrons' flow, towards the anode, and K over the metal's resistivity is the wind's part of this jump's effective charge Z*. The field's direct force isn't in it. An element's measured Z* combines all the jumps that carry it through the crystal, and a solute's also has the flow of vacancies around it.", "the wind's coefficient K, in µΩ·cm, for a current along the jump": {"r²SCAN": -291, "PBEsol": -261, "RPBE": -320, "LAK": -366}, "K with the Fermi level 0.05 eV lower and higher, in r²SCAN": [-290, -292], "direction": "As calculated, with the current along the jump, the wind pushes it along the electrons' flow in each method, and their range is 34% of their mean.", "the size of its mean force at 10 MA/cm², in r²SCAN, eV/µm": 0.29, "the highest energy over the start, with no current, eV": {"r²SCAN": 0.4, "PBEsol": 0.47, "RPBE": 0.38}, "rates": {"about": "The common logarithm of (kT/h) exp(−E/kT), per second, for this jump once the vacancy is there, with the highest energy as E. The prefactor is assumed, so it may be a power of ten or two off. In our tests, larger cells changed such barriers by up to 7%, or by up to about 2.5 powers of ten at 105 °C.", "105 °C": {"r²SCAN": 7.6, "PBEsol": 6.6, "RPBE": 7.8}, "400 °C": {"r²SCAN": 10.2, "PBEsol": 9.6, "RPBE": 10.3}}}, "along the path, in r²SCAN": {"the atom's progress along the jump at each image, Å": [0.16, 0.44, 0.76, 1.11, 1.46, 1.81, 2.16, 2.48, 2.76], "energy at each image, eV": [0.0, 0.06, 0.2, 0.34, 0.4, 0.34, 0.2, 0.06, 0.0], "K in each stretch between images, µΩ·cm": [-262, -304, -349, -376, -376, -349, -304, -263], "its nearest atoms in r²SCAN, Å": {"at the start": ["1 Au at 2.83", "3 Au at 2.84", "2 Au at 2.94", "3 Au at 3.01", "2 Au at 3.02"], "at the top": ["2 Au at 2.68", "2 Au at 2.69", "4 Au at 3.18"]}, "the whole defect's resistivity, µΩ·cm per at.%": {"by our script, with Ziman's formula, along the jump": {"at the start": 5.58, "at the middle image": 7.75}, "at the start, as a mean over directions": {"by that formula": 4.79, "by the program's own solver, in r²SCAN": 4.61}}}, "series": ["The electrons' wind on dissolved Sn in conductors for wiring", "The electrons' wind on atoms that jump 2.92 Å into a vacancy of Au"], "structures, in r²SCAN": {"crystal": {"primitive vectors, Å": [[0.0, 2.0622, 2.0622], [2.0622, 0.0, 2.0622], [2.0622, 2.0622, 0.0]], "atoms, Å": ["Au 0 0 0"], "supercell, in primitive vectors": [[4, 0, 0], [0, 4, 0], [0, 0, 4]]}, "the jump's two sites, Å": [[0.0, 0.0, 0.0], [0.0, 2.0622, 2.0622]], "the atom and its nearest at the start, from its first site": ["Sn 0.001 0.111 0.111", "Au -2.035 0.046 2.081", "Au 2.043 2.08 0.04", "Au -2.039 2.084 0.039", "Au 2.045 0.04 2.084", "Au 0 -2.067 2.082", "Au 0.002 2.079 -2.069", "Au -0.004 -2.018 -2.017", "Au 2.078 -2.069 0.009", "Au 2.079 0.006 -2.069", "Au -2.083 -2.071 0.011", "Au -2.081 0.009 -2.072", "Au 0.004 4.091 0.041", "Au 0.004 0.042 4.093", "Au -4.13 0.005 0.001", "Au 4.131 0.001 0.005", "Au -0.005 -4.124 0.005", "Au -0.001 0.004 -4.125"], "the atom and its nearest at the top, from its first site": ["Sn 0 1.03 1.032", "Au 2.211 2.101 -0.045", "Au -2.212 -0.039 2.108", "Au 2.214 -0.045 2.109", "Au -2.213 2.107 -0.046", "Au 0.002 0.051 4.057", "Au -0.005 -1.994 2.018", "Au -0.002 2.011 -1.995", "Au 0.004 4.057 0.044", "Au -2.036 4.074 2.052", "Au 2.036 -2.012 0.01", "Au -2.043 -2.015 0.007", "Au 2.042 4.077 2.055", "Au -2.04 2.057 4.078", "Au 2.04 0.005 -2.016", "Au 2.043 2.055 4.079", "Au -2.043 0.007 -2.017", "Au 0.002 4.052 4.052", "Au -0.002 -1.99 -1.99"]}, "run_times": ["r²SCAN relaxation of the perfect crystal (1 atoms): 6 s on 8 vCPUs (AMD EPYC).", "r²SCAN relaxations and nudged elastic band in the DFT code (63 atoms): 1,984 s on 16 vCPUs (AMD EPYC).", "r²SCAN single points along a jump, with their models in local orbitals, in the DFT code (63 atoms): 1,175 s on 16 vCPUs (Intel Xeon).", "PBEsol stresses of the perfect crystal, for its volume, in the DFT code (1 atoms): 8 s on 8 vCPUs (AMD EPYC).", "PBEsol single points along a jump, with their models in local orbitals, in the DFT code (63 atoms): 1,011 s on 16 vCPUs (Intel Xeon Platinum 8375C).", "RPBE stresses of the perfect crystal, for its volume, in the DFT code (1 atoms): 7 s on 8 vCPUs (AMD EPYC).", "RPBE single points along a jump, with their models in local orbitals, in the DFT code (63 atoms): 952 s on 16 vCPUs (Intel Xeon).", "LAK stresses of the perfect crystal, for its volume, in the DFT code (1 atoms): 8 s on 8 vCPUs (AMD EPYC).", "LAK single points along a jump, with their models in local orbitals, in the DFT code (63 atoms): 877 s on 16 vCPUs (Intel Xeon 6975P-C).", "r²SCAN residual resistivity in the DFT code (63 atoms): 70 s on 16 vCPUs (AMD EPYC)."]}